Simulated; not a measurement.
{"formula": "In3(PO4)2", "space_group": "I-43d", "property": "surface energy and band edges", "of": {"face": "(1 0 0)", "termination": "half a plane of O, with P at 0.86 Å, 2 O at 0.96 Å, 3 In at 1.37 Å, 2 O at 1.78 Å, P at 1.87 Å, 4 O at 2.76 Å and P at 3.65 Å beneath it as cut"}, "method": {"name": "r²SCAN on a slab, with HSE06 for the band edges that are marked so", "program": "dft", "known_error": "In our tests on ten faces, ionisation energies were on average 0.4 eV off in HSE06 and 0.8 in r²SCAN, and up to 1.1 and 1.7 too low (MgO), and seven faces' affinities 0.3 and 0.4 eV off on average, and up to 0.9 and 1.2; the surface energy is untested."}, "notes": ["The band edges given are the crystal's own.", "The surface stress is rough: in our test on one face of a metal, it went from 0.8 to 1.9 N/m with the mesh and the thickness.", "The cut leaves half of one plane on each side, and a face that ends in a whole plane can have very different values.", "The cut breaks 9.6 In–O (2.10 to 2.47 Å) and 0.8 In–In (2.66 Å) bonds per nm², for the two new faces together.", "The slab is bare and stoichiometric. A learned potential (PET-OMat) chose its cut and starting positions, from which r²SCAN relaxed it, with its middle held. A reconstruction may have been missed.", "The remaining notes are on the crystal's structure and ground state.", "The gap in r²SCAN is typically 20 to 30% too narrow, by our tests."], "caution": "Some of these results are doubtful; see the notes after them.", "structure": {"cell": {"a": 11.165}, "sites": [["In", "24d", 0.2558, 0, 0.25], ["P", "16c", 0.0452, 0.0452, 0.0452], ["O", "16c", 0.214, 0.214, 0.214], ["O", "48e", 0.0376, 0.3812, 0.1263]], "relaxed_in": "r²SCAN", "starting_structure": "a measured one from the Crystallography Open Database", "slab": {"atoms": 156, "thickness_A": 16.7, "surface_cell": {"a": 11.17, "b": 11.17, "gamma": 90.0}}}, "values": {"surface_energy_J_per_m2": 0.83, "ionisation_energy_eV": 7.25, "electron_affinity_eV": 3.49, "ionisation_energy_hse06_eV": 7.67, "electron_affinity_hse06_eV": 3.19, "work_function_eV": 5.65, "gap_at_face_eV": 0.0, "tensile_surface_stress_averaged_over_directions_N_per_m": 0.8, "outer_atoms_move_out_from_slab_middle_A": {"O": -0.04}}, "ground_state": {"method": "r²SCAN", "program": "dft", "energy_above_hull_meV_per_atom": 0, "magnetic_order": "none"}, "notes_on_the_results": {"notes": ["Relaxing moves O atoms by up to 1.2 Å, so the values are of a face that has rearranged, and may no longer end as it was cut.", "The face has states of its own at the Fermi level. Moments or a larger reconstruction could open a gap and lower the energy.", "HSE06 was run on a mesh that is coarse for a slab with no gap, so its band edges are less sure.", "Another cut of this face gives 0.83 J/m²."]}, "run_times": {"this_property": ["The learned potential PET-OMat, first guess at the structure, which DFT may not use (52 atoms): 8 s on 4 vCPUs (AMD EPYC).", "The learned potential PET-OMat, screening and relaxations of candidate slabs, 7 runs: from 9 s (at most 128 atoms) to 11 min (at most 200 atoms, 2 faces) on 16 vCPUs, summing to 43 min.", "r²SCAN single point, 17 runs: from 16 s (104 atoms, 4 k-points, cell with vacuum) to 14 min (260 atoms, 15 k-points, cell with vacuum) on 16 vCPUs, summing to 94 min.", "r²SCAN single point, 5 runs: from 70 s (52 atoms, 36 k-points) to 9.8 min (52 atoms, 324 k-points) on 4 vCPUs (Intel Xeon), summing to 20 min.", "r²SCAN single point, 2 runs (52 atoms): 7 s (300 k-points) and 11 s (360 k-points) on one H100 GPU.", "r²SCAN relaxation in a fixed cell, 3 runs (104 atoms, cell with vacuum): from 8 s (4 k-points, 13 steps) to 11 s (16 k-points, 7 steps) on one H100 GPU, summing to 27 s.", "r²SCAN relaxation in a fixed cell, 8 runs (cell with vacuum): from 35 s (104 atoms, 4 k-points, 7 steps) to 24 min (156 atoms, 16 k-points, 10 steps) on 16 vCPUs, summing to 45 min.", "r²SCAN single point with band energies, 2 runs (156 atoms, cell with vacuum): 1.8 min (25 k-points, bands at 8 k-points) and 7.1 min (9 k-points, bands at 14 k-points) on 16 vCPUs.", "r²SCAN single point with band energies, 2 runs (52 atoms, bands at 1 k-point): 20 s (2×2×2 k-mesh) and 32 s (3×3×3 k-mesh) on 4 vCPUs (Intel Xeon).", "HSE06 single point with band energies (52 atoms, 2×2×2 k-mesh, bands at 1 k-point): 72 s on 16 vCPUs (AMD EPYC).", "HSE06 single point, 3 runs (104 atoms, 4 k-points, cell with vacuum): 2.4 to 6.6 min each on 16 vCPUs, summing to 13 min.", "Together these used 56 vCPU-hours and 45 s of an H100.", "These runs were for 6 cuts of its faces together."]}}